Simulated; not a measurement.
{"property": "core-level binding energies and their shifts (XPS)", "surface": "bare Ir(111)", "species": "H2O2 (hydrogen peroxide), after a reaction on the surface. It is split into H2O (bonded to the surface's Ir) and O (bonded to the surface's Ir). Within the adsorbate 1 O–O and 1 O–H bonds opened and 1 O–H bond formed.", "structure_from": "r²SCAN+rVV10 in our DFT code relaxed it, after a search with a learned potential. That search was for the whole adsorbate and met this product on the way, so other products may lie lower, and the barrier to it wasn't calculated. In that functional it lies at -3.60 eV from the clean slab and the free adsorbate.", "series": ["Core levels of the products of the adsorption of oxidants on bare Ir(111), changing the oxidant", "Core levels of the products of the adsorption of H2O2 on the close-packed faces of bare metals, changing the metal"], "slab": "The slab was cut from the bulk crystal, with 4 atomic layers. The lowest 2 are held at the bulk's places. Here its cell has 64 Ir, 2 O and 2 H in all, on 1.02 nm², which makes 0.98 of the added species per nm².", "definition": "A binding energy is the energy that takes one electron out of that atom's core shell, with the other electrons relaxed and the nuclei held, as in the main line of an X-ray photoelectron spectrum (XPS). It counts from the Fermi level. For a shift from a gas, the clean face's work function is added. A shift is this line less the other, so that a positive one is a higher binding energy. Its initial-state part is the change in the depth of the shell's Kohn–Sham level without a hole, and its final-state part is the rest, which is negative where the hole is better screened. Satellites, multiplets and vibrations are left out.", "method": "Plane-wave PAW DFT in VASP 6.6.1, in r²SCAN, RPBE and PBEsol, all on that one structure, with a cutoff of 450 eV, real-space projectors, Gaussian smearing of 0.15 eV, a shifted 3×3 mesh, and the Coulomb kernel cut off across the vacuum. The PAW files are Ir, O and H. Each energy is the difference of two self-consistent total energies, with and without the hole (ΔSCF). The hole is spherical and has no spin, and the rest of the core is frozen. The runs have no spin. The electron goes to the Fermi level. Our own classical correction, for a charge and its mirror image with the calculated dipole, takes out the repulsion of the hole's periodic images. Charges are Bader's, from critic2, and count the hole's own. They're only a rough guide to a shift, since a hole makes its atom's basin swell, and the border between two atoms of one element moves easily. So a species' gain of Bader electrons overstates what the hole draws from the slab, most of all where its atom is bonded to the surface. A bond here is a distance within about 0.4 Å of the sum of two covalent radii.", "scale": "The calculation gives only differences, so each functional is made to match one measured line of each element, which no shift depends on: O 1s at 539.9 eV in H2O gas (as given by Ozaki et al., 2016); Ir 4f7/2 at 60.8 eV from the Fermi level in iridium (as given by the X-Ray Data Booklet).", "known_errors": "Our lab check was on faces of metals, clean and with atoms or small molecules. r²SCAN missed 19 measured shifts of the substrate's own top atoms by 0.07 eV on average, or 20% of their mean size (RPBE by 0.06 eV and PBEsol by 0.06 eV), and by 0.1 at most, and had the right sign in 15 of the 15 of 0.2 eV or more. It missed 34 binding energies by 0.20 eV on average, or 0.05% (RPBE by 0.26 eV and PBEsol by 0.27 eV), and by 0.7 at most. In a change of those from one species or surface to another it missed by 0.29 eV, or 23% of the changes' mean size. That met our own marks. On the molecules by which we chose the PAW files, r²SCAN's shifts differed on average from those of all-electron PySCF, whose whole core relaxes, by 0.03 eV for O (2%; 8 molecules; 0.05 eV in the final-state part alone). No all-electron calculation has tested the frozen core of Ir. In tests on Al, Cu or Ru, a line moved by 0.02 eV on average and 0.07 at most with the holes twice as far apart, at the same coverage (6 holes, in PBEsol); by 0.01 eV on average and 0.02 at most with a finer k-mesh (6 holes, in PBEsol); by 0.04 eV on average and 0.14 at most with a cutoff of 600 eV and exact projectors (6 holes, in r²SCAN). At the top of a tall species the holes' distance moved one by 0.11 eV. No thicker slab of a metal was tested. No shift of a surface species from a free molecule was checked against measurements, and such a one also has the error of the face's vacuum level. The lines are for this coverage, and include the field of the species in the other cells. In three PBEsol tests outside metals, a quarter of the coverage moved a line by 0.14 to 0.37 eV, or 14 to 27% of the species' change to the vacuum level. A line also depends on its structure: bonds 0.02 Å shorter moved one molecule's Hf 4f by 0.22 eV.", "substrate": {"about": "Its own lines are of a hole in a supercell of 64 atoms of the bulk crystal, at the slab's calculated lattice. The scales' crystals have lattices of their own, so even a pure metal's line can differ a little from the one that sets its scale.", "binding_energy_eV": {"Ir 4f7/2": {"r²SCAN": 60.81, "RPBE": 60.81, "PBEsol": 60.81}}, "clean_face's_work_function_eV": {"r²SCAN": 5.56, "RPBE": 5.35, "PBEsol": 5.64}, "work_function_with_the_species_in_r²SCAN_eV": 5.03}, "lines": [{"line": "O 1s", "atom": "O1", "which_is": "O, bonded to 3 Ir of the surface", "atoms_like_it_with_itself": 1, "bond_lengths_ang": {"surface Ir": [2.03, 2.04, 2.08]}, "hydrogen_bonds": ["accepted from O, 2.25 Å from the H"], "height_over_the_clean_face's_outermost_heavy_atom_ang": 1.3, "binding_energy_eV": {"r²SCAN": 530.34, "RPBE": 530.47, "PBEsol": 530.69}, "shifts": [{"from": "free H2O2's O bonded to H and O", "eV": {"r²SCAN": -4.98, "RPBE": -5.02, "PBEsol": -4.64}, "initial-state_part_in_r²SCAN_eV": 1.05, "final-state_part_in_r²SCAN_eV": -6.03}], "in_r²SCAN": {"bader_charge_without_and_with_the_hole_e": [-0.82, -0.65], "species'_gain_of_bader_electrons_with_the_hole": 0.83, "correction_for_the_hole's_images_already_included_eV": 0.0}}, {"line": "O 1s", "atom": "O2", "which_is": "O in H2O, bonded to 2 H, and to Ir of the surface", "atoms_like_it_with_itself": 1, "bond_lengths_ang": {"H": [0.97, 0.97], "surface Ir": [2.25]}, "hydrogen_bonds": ["donated to O, 2.25 Å from the H"], "height_over_the_clean_face's_outermost_heavy_atom_ang": 2.3, "binding_energy_eV": {"r²SCAN": 533.23, "RPBE": 533.19, "PBEsol": 533.14}, "shifts": [{"from": "free H2O2's O bonded to H and O", "eV": {"r²SCAN": -2.09, "RPBE": -2.3, "PBEsol": -2.19}, "initial-state_part_in_r²SCAN_eV": 1.14, "final-state_part_in_r²SCAN_eV": -3.23}], "in_r²SCAN": {"bader_charge_without_and_with_the_hole_e": [-1.21, -0.92], "species'_gain_of_bader_electrons_with_the_hole": 0.46, "correction_for_the_hole's_images_already_included_eV": -0.02}}, {"line": "Ir 4f7/2", "atom": "Ir3", "which_is": "surface Ir bonded to 9 Ir, and to O of the species", "atoms_like_it_with_itself": 4, "bond_lengths_ang": {"Ir": "2.69 to 2.78", "species O": [2.08]}, "height_over_the_clean_face's_outermost_heavy_atom_ang": 0.1, "binding_energy_eV": {"r²SCAN": 60.58, "RPBE": 60.58, "PBEsol": 60.59}, "shifts": [{"from": "the substrate's own line", "eV": {"r²SCAN": -0.23, "RPBE": -0.23, "PBEsol": -0.22}, "initial-state_part_in_r²SCAN_eV": -0.2, "final-state_part_in_r²SCAN_eV": -0.03}], "in_r²SCAN": {"bader_charge_without_and_with_the_hole_e": [0.15, -0.01], "range_of_the_like_atoms'_initial-state_shifts_from_this_one_eV": [-0.04, 0.04], "correction_for_the_hole's_images_already_included_eV": 0.0}}], "agreement_of_the_functionals": {"shifts_whose_sign_they_agree_on": 3, "shifts_whose_sign_they_disagree_on": 0, "their_mean_span": "0.20 eV, or 8% of the shifts' mean size"}, "clean_face's_top_atoms'_binding_energies_in_r²SCAN_eV": ["Ir bonded to 9 Ir, 0.0 Å deep: 60.34", "Ir bonded to 12 Ir, 2.2 Å deep: 60.96"], "structure": {"about": "In Å, with z along the outward normal. The atoms with lines are numbered, and the rest of the species and the slab's nearest atoms follow.", "cell_ang": [[10.844, 0.0, 0.0], [-5.422, 9.391, 0.0], [0.0, 0.0, 20.0]], "atoms": ["O1 0.00 0.00 0.00", "O2 0.03 -2.92 0.94", "Ir3 0.00 1.65 -1.26", "H 0.93 -3.16 1.18", "H -0.03 -1.96 1.10", "Ir -1.40 -0.72 -1.29", "Ir 1.40 -0.72 -1.29", "Ir 0.00 -3.10 -1.30", "Ir 1.35 3.97 -1.35", "Ir -1.35 3.98 -1.35", "Ir -1.34 2.41 -3.51", "Ir 1.35 2.40 -3.51", "Ir 2.75 1.64 -1.36", "Ir -2.75 1.65 -1.35", "Ir 0.00 0.06 -3.55", "Ir -2.68 6.32 -1.35", "Ir -4.06 3.96 -1.35", "Ir 2.69 6.32 -1.35"]}, "run_times": ["the ground state of a slab in VASP, in PBEsol and then RPBE and then r²SCAN (68 atoms): 2,112 s on 16 vCPUs (AMD EPYC).", "a core hole of a slab in VASP, in PBEsol and then RPBE and then r²SCAN, 3 runs (68 atoms): 1,130 to 2,014 s each on 16 vCPUs (AMD EPYC, Intel Xeon)."]}